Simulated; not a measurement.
{"fragment": "Ru(PF3)5", "formula": "RuP5F15", "covered_by": "NH*, 9 in the cell, or 5.7 a nm²", "face": "Ru(0001)", "about": "Part of a network of reactions for the thermal atomic layer deposition of Ru on itself. The slab was cut from the crystal at rev-vdW-DF2's lattice (a = 2.711, c = 4.276 Å), and is 6.4 Å thick, with its lowest 50% of atoms held. In rev-vdW-DF2's tests of this slab with Cl, CO and an adatom, a finer k-mesh than the energies' moved an energy of adsorption by up to 0.01 eV (0.5%), a wider cell (where the site was the same) by 0.01 eV (0.6%), and more held layers by 0.07 eV (3.3%), where the percentages are of those energies' mean size.", "method": "Plane-wave PAW DFT in our DFT code. rev-vdW-DF2 made the structures and vibrations, from starts that learned potentials proposed, and r²SCAN+rVV10, optB88-vdW and RPBE are single points on those structures. optB88-vdW is close kin to rev-vdW-DF2, so their agreement shows little. RPBE has no dispersion, so it binds large fragments too weakly, to the slab and to each other. A star marks what is adsorbed. Energies are electronic, with no zero-point energy unless they say so. PET-MAD ran with D3 dispersion. The slab is Ru100, with its lowest 50 atoms held, in a cell of 1.59 nm² by 27.5 Å, with a dipole correction. Its k-mesh is 2×2 shifted for structures and 3×3 shifted for energies, which are extrapolated from a Gaussian smearing of 0.2 eV. Each energy had a search for lower electronic states. rev-vdW-DF2's also tested for a magnet, and the other methods have spin only where it found one. In a bond or a structure the slab's atoms are marked (s) and the layer's (l), and z is from the slab's highest atom under the layer alone. Atoms count as bonded within 1.22 times the sum of their covalent radii plus 0.1 Å, and hollows of different stacking aren't told apart. Wavenumbers are with the slab held still, so by the reduced mass the stretch of a bond to one of its atoms is too low, by up to about half where that atom is much the lighter. The layer is held still too, so the stretch of a heavy atom's bond to one of its light atoms can be several times too low. The layer's copies are spectators, and whatever the equation names is added to them. Every structure has that same count, which stay whole on the slab but are arranged anew, and its energy is taken against the layer alone, as its own search arranged it, which needn't be the lowest way. What is added can squeeze the spectators into the rest of a small cell, which can cost more than on a wide face at this coverage. Only a metal atom that is added, bare or in a complex, may bond to spectators, and not if one of its ligands is their like. Any other bond to one counts as another species, and so as another step. Whether such a layer would form, or last at a process's temperature, isn't tested here.", "the_layer_alone_in_rev-vdW-DF2": {"copies_by_their_bonds": {"N to 3 Ru": 9}}, "known_errors": ["Against 9 binding energies of H, O and small molecules on Ru, Rh and Ir, derived from measurements, the mean absolute error was 0.33 eV (29% of the mean size) in rev-vdW-DF2, 0.49 (43%) in r²SCAN+rVV10, 0.33 (29%) in optB88-vdW and 0.29 (25%) in RPBE. In rev-vdW-DF2, all of them were too strong. RPBE's error is mostly that of NH₃ and two alkanes, which it binds too weakly or not at all. In rev-vdW-DF2, 7 differences between them of over 0.2 eV (0.61 on average) were 25% off, and 100% had the right sign. So rev-vdW-DF2 missed our pass mark (0.2 eV and 25%, with differences under 50% off and 85% right in sign). Trends between faces are barely tested. No measured case had a halogen, a precursor or a large ligand, or was on Mo or a compound.", "In all 26 whole reactions that were checked against tabulated enthalpies (of metal halides, carbonyls and RuO₄), all four methods put the way from the gaseous precursor to the film too far uphill, by a mean 1.6 to 1.9 eV a molecule (47% to 57% of the mean size). Their spread doesn't show this error, and how it's shared among the steps is unknown.", "That check is of clean faces. Among spectators only two values were checked, water's binding among O on Ru and CO's barrier to burning among O on Rh (with 0.44 of a layer, against the measured 0.5), and the mean absolute error was 0.18 eV (20% of the mean size) in rev-vdW-DF2, 0.33 (37%) in r²SCAN+rVV10, 0.18 (21%) in optB88-vdW and 0.27 (30%) in RPBE. These are too few for a pass.", "A lower arrangement may exist. A fragment that is no step's reactant has seldom had such a start.", "Of 161 random states and tops on covered faces, a search twice as long from another seed found one lower by over 0.1 eV for 29 (18%), by 1.12 eV at most, and only a higher one for 25. It found one for 1 of the 2 that had none.", "In 14 random cases with no spin in the narrower cells, VASP's r²SCAN+rVV10 gave the saddles' heights over their two ends within 0.008 eV of this program's on average (1.0% of their mean size), and 0.04 eV at worst."], "search": "The learned potential PET-MAD relaxed 56 starts, and then 32 changes to the lowest. The starts brought the free molecule down onto the layer or into a hole in it, or took its poses from the clean face, so a lower form may lie behind a barrier. Another learned potential relaxed the lowest again. DFT relaxed 5 of the proposed structures.", "reaction": "Ru(PF3)5(g) → Ru(PF3)5*", "its_energy_eV": {"covered": {"rev-vdW-DF2": -0.57, "r²SCAN+rVV10": -0.81, "optB88-vdW": -0.84, "RPBE": 0.39, "range": "1.23 eV, 189% of their mean size (0.27 eV without RPBE)", "signs": "differ, but only by RPBE's"}, "clean": {"rev-vdW-DF2": -0.51, "r²SCAN+rVV10": -0.79, "optB88-vdW": -0.74, "RPBE": 0.42}}, "rise_from_the_clean_face_eV": {"rev-vdW-DF2": -0.07, "r²SCAN+rVV10": -0.02, "optB88-vdW": -0.1, "RPBE": -0.03, "range": "0.08 eV, of values near zero (0.08 eV without RPBE)", "signs": "too near zero to tell"}, "in_rev-vdW-DF2": {"bonded": "it lies clear of the slab", "bonded_on_the_clean_face": "no bond to the slab", "bonds_to_the_slab_Å": "none, and the nearest contact is 3.24 Å", "own_bonds_Å": {"Ru1–P3": 2.25, "F2–P3": 1.58, "P3–F4": 1.59, "P3–F5": 1.58, "Ru1–P7": 2.24, "F6–P7": 1.58, "P7–F8": 1.58, "P7–F9": 1.58, "Ru1–P11": 2.25, "F10–P11": 1.58, "P11–F12": 1.58, "P11–F13": 1.58, "Ru1–P15": 2.26, "F14–P15": 1.57, "P15–F16": 1.56, "P15–F17": 1.57, "Ru1–P19": 2.25, "F18–P19": 1.57, "P19–F20": 1.58, "P19–F21": 1.57}, "bader_charge_e": -0.09, "bader_charges_e": {"Ru1": -0.05, "F2": -0.81, "P3": 2.35, "F4": -0.79, "F5": -0.8, "F6": -0.79, "P7": 2.36, "F8": -0.79, "F9": -0.79, "F10": -0.79, "P11": 2.34, "F12": -0.8, "F13": -0.8, "F14": -0.79, "P15": 2.43, "F16": -0.8, "F17": -0.79, "F18": -0.79, "P19": 2.4, "F20": -0.8, "F21": -0.78}, "work_function_eV": {"the_layer_alone": 3.68, "with_it": 3.76}, "wavenumbers_cm-1": "7 14 16 17 20 21 28 34 35 39 43 46 50 70 71 73 82 85 168 172 176 179 194 200 206 209 209 212 214 218 299 309 312 328 343 347 347 352 363 366 383 391 392 474 479 482 485 509 782 791 799 801 809 813 815 820 822 836 853 861 868 878 905", "to_the_nearest_spectators_Å": ["F13–H(l) 2.41", "F20–H(l) 2.58", "F20–H(l) 2.67"], "structure_Å": "Ru1 0.00 0.00 5.29; F2 1.82 1.68 3.05; P3 0.76 1.82 4.21; F4 1.56 2.91 5.04; F5 -0.25 2.83 3.54; F6 0.00 -1.20 8.40; P7 0.45 0.01 7.48; F8 1.96 0.06 7.97; F9 -0.12 1.17 8.39; F10 -1.90 -2.67 5.70; P11 -1.12 -1.82 4.61; F12 -2.33 -1.72 3.59; F13 -0.35 -3.03 3.95; F14 2.34 -2.30 5.68; P15 1.95 -1.04 4.82; F16 2.21 -1.64 3.40; F17 3.28 -0.22 4.99; F18 -3.04 0.38 6.53; P19 -1.97 1.04 5.60; F20 -2.89 1.31 4.35; F21 -1.97 2.49 6.20; H(l) -1.27 -4.42 2.21; H(l) -2.55 2.69 2.20; H(l) -3.97 0.14 2.20"}, "run_times": ["a search for a fragment's layers with the learned potential PET-MAD (162 atoms): 2,599 s on 16 vCPUs (AMD EPYC).", "anneals by molecular dynamics, and relaxations with a learned potential, and not DFT (118 atoms): 104 s on one shared H100.", "relaxations with a learned potential, and not DFT, 2 runs (118 to 139 atoms): 1 to 2 s each on one shared H100.", "rev-vdW-DF2 relaxation of a slab in our DFT code, 9 runs (118 to 139 atoms): 101 to 1,944 s each on 16 vCPUs (AMD EPYC, Intel Xeon).", "rev-vdW-DF2 single point on a slab in our DFT code, with a search for lower electronic states, 3 runs (118 atoms): 50 to 2,722 s each on 16 vCPUs (AMD EPYC, Intel Xeon).", "a search for a fragment's poses with the learned potential PET-MAD (121 atoms): 1,424 s on 16 vCPUs (AMD EPYC).", "a search for a fragment's poses among spectators with the learned potential PET-MAD (139 atoms): 519 s on 16 vCPUs (Intel Xeon).", "r²SCAN+rVV10 single point on a slab in our DFT code, with a search for lower electronic states, 2 runs (118 to 139 atoms): 401 to 526 s each on 16 vCPUs (AMD EPYC).", "optB88-vdW single point on a slab in our DFT code, with a search for lower electronic states, 2 runs (118 to 139 atoms): 131 to 312 s each on 16 vCPUs (AMD EPYC, Intel Xeon).", "RPBE single point on a slab in our DFT code, with a search for lower electronic states, 2 runs (118 to 139 atoms): 74 to 160 s each on 16 vCPUs (AMD EPYC, Intel Xeon).", "a run of our DFT code that needed more memory (139 atoms): 1,027 s on 16 vCPUs (Intel Xeon).", "rev-vdW-DF2 single point on a slab in our DFT code, with a search for lower electronic states (139 atoms): 604 s on 32 vCPUs (AMD EPYC).", "rev-vdW-DF2 force constants of an adsorbate by finite differences in our DFT code, 4 runs (139 atoms): 1,207 to 1,483 s each on 16 vCPUs (AMD EPYC, Intel Xeon)."]}